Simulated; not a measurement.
{"formula": "Li4Y3BiSe8", "space_group": "R-3m", "property": "orbital make-up of the electronic states", "method": {"name": "r²SCAN, with Löwdin's projections of the states", "program": "our DFT code", "known_error": "In our tests on 61 crystals, our DFT code and VASP agreed within 0.05 eV on a centre and 1 point on a share nine times in ten, but another choice of orbitals often changes a share by 10 to 60% of itself, and typically moves a centre by 0.1 eV, or by 0.3 for an early metal's d and 0.7 for a metal's p."}, "notes": ["Our DFT code projects the states on free atoms' orbitals, made orthogonal by Löwdin's method, and our own script averages over energy, so counts and shares are approximate.", "A shell's centre is the mean energy of the middle 80% of its filled states, over all its element's atoms, and its marks are the means around their 10% and 90% points. Its count includes its share of the bonds, so a formally empty shell has one too.", "Energies are from the valence-band top, and states are counted down to −17 eV. A shell may have gaps between its marks, so its centre is a mean and needn't be a level. Weight in a distant band can pull a mark far out, and the centre too.", "The shares of the highest filled and the lowest empty state are means over any states that are degenerate with them. Those within 0.3 eV can differ, since a flatter band nearby can outweigh that state.", "The rest of the states lies in shells that aren't named, such as most elements' outer s, or in no orbital, as between the atoms. Most metals' empty p shells aren't projected on, so their neighbours' counts and shares take in part of that weight.", "The d shell of Y is wide enough to take in part of the neighbours' states, so its weight in the filled states can be too high.", "These states are calculated without spin–orbit coupling, which would split Bi 6p and Se 4p.", "The remaining notes are on the crystal's structure and ground state.", "Without spin–orbit coupling, the gap in r²SCAN of a compound of Pb, Bi or Po can be far wider than the real one, as it is in PbTe and Bi₂Te₃.", "With spin–orbit coupling a gap in r²SCAN is usually too narrow, so it needn't be nearer the real one than the gap without."], "values": {"filled_shells": {"Y 4d": {"electrons_per_atom": 1.8, "centre_eV": null, "lower_mark_eV": null, "upper_mark_eV": -1.0}, "Bi 6s": {"electrons_per_atom": 2.0, "centre_eV": -9.76, "lower_mark_eV": -13.1, "upper_mark_eV": -2.2}, "Bi 6p": {"electrons_per_atom": 2.2, "centre_eV": null, "lower_mark_eV": null, "upper_mark_eV": -1.9}, "Se 4p": {"electrons_per_atom": 4.9, "centre_eV": -1.82, "lower_mark_eV": -3.4, "upper_mark_eV": -0.6}}, "shares_within_0.3_eV_of_the_valence_band_top_percent": {"Se 4p": 84, "Bi 6s": 8, "Y 4d": 6, "Bi 6p": 1, "the rest": 2}, "shares_within_0.3_eV_of_the_conduction_band_bottom_percent": {"Y 4d": 77, "Se 4p": 8, "Bi 6p": 5, "the rest": 11}, "shares_of_the_highest_filled_state_percent": {"Se 4p": 79, "Bi 6s": 13, "Y 4d": 7, "the rest": 1}, "shares_of_the_lowest_empty_state_percent": {"Y 4d": 86, "Se 4p": 6, "the rest": 8}}, "structure": {"cell": {"a": 8.167, "c": 19.551}, "sites": [["Li", "3a", 0, 0, 0], ["Li", "9e", 0.5, 0, 0], ["Y", "9d", 0.5, 0, 0.5], ["Bi", "3b", 0, 0, 0.5], ["Se", "6c", 0, 0, 0.25], ["Se", "18h", 0.1641, 0.8359, 0.0817]], "relaxed_in": "r²SCAN", "starting_structure": "a calculated one from the Alexandria database"}, "ground_state": {"method": "r²SCAN", "program": "our DFT code", "energy_above_hull_meV_per_atom": 4, "magnetic_order": "none"}, "notes_on_the_results": {"notes": ["Part of Y 4d lies far down, among the s bands, which pull its lower mark down to −11.0 eV, and can pull its centre too, which comes out at −2.92 eV, so neither is given as a value.", "Part of Bi 6p lies far down, among the s bands, which pull its lower mark down to −10.8 eV, and can pull its centre too, which comes out at −3.95 eV, so neither is given as a value."]}, "run_times": {"this_property": ["Our DFT code, r²SCAN single point with density of states (16 atoms, 4×4×4 k-mesh, 9×9×9 k-mesh for the density of states): 50 s on 16 vCPUs (Intel Xeon)."]}}